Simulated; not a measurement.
{"property": "core-level binding energies and their shifts (XPS)", "surface": "hydroxylated α-Al₂O₃(0001), with 15.3 bridging OH per nm²", "species": "What this step leaves on the surface.", "step": "Later ligand exchange, on hydroxylated α-Al₂O₃(0001), with 15.3 bridging OH per nm²: first Zr(NMe₂)₄ binds at O–H and loses NMe₂ as HNMe₂; and in this step the grafted group loses NMe₂ as HNMe₂ to another O–H", "equation": "O–H* + O–Zr(NMe₂)₃* → (O)₂Zr(NMe₂)₂* + HNMe₂", "notation": "A star marks what is bound to the surface. The atoms before a grafted atom count the surface's hydrogens that its ligands have taken, and it may be bonded to more. NMe₂ is dimethylamido.", "molecules": ["Zr(NMe₂)₄, tetrakis(dimethylamido)zirconium (TDMAZ)", "HNMe₂, dimethylamine"], "structure_from": "r²SCAN+rVV10 in our DFT code relaxed it, after a search with a learned potential. In that functional the step's energy is +0.25 eV, where a negative one is downhill. That doesn't show that the step occurs, and the product may have lower forms.", "series": ["Core levels after a step on several surfaces: first Zr(NMe₂)₄ binds at X–H and loses NMe₂ as HNMe₂; and in this step the grafted group loses NMe₂ as HNMe₂ to another X–H, changing the surface", "Core levels after a step on hydroxylated α-Al₂O₃(0001), with 15.3 bridging OH per nm²: first M(NMe₂)₄ binds at O–H and loses NMe₂ as HNMe₂; and in this step the grafted group loses NMe₂ as HNMe₂ to another O–H, changing the central atom M", "Core levels after a step on hydroxylated α-Al₂O₃(0001), with 15.3 bridging OH per nm²: first ZrL₄ binds at O–H and loses L as HL; and in this step the grafted group loses L as HL to another O–H, changing the ligand L", "Core levels after a step on hydroxylated α-Al₂O₃(0001), with 15.3 bridging OH per nm²: first a precursor of Zr binds at O–H and loses NMe₂ as HNMe₂; and in this step the grafted group loses NMe₂ as HNMe₂ to another O–H, changing the rest of the precursor", "Core levels after a step on hydroxylated α-Al₂O₃(0001), with 15.3 bridging OH per nm²: Zr(NMe₂)₄ loses one NMe₂ after another, the first as it arrives from the gas, changing the number of ligands already lost"], "slab": "The slab was cut from the bulk crystal, with 4 Al–O₃–Al layers, of which the lowest is held. Each outer Al was replaced by three H. Its back is bare and relaxed. Here its cell has 49 Al, 84 O, 31 H, Zr, 4 C and 2 N in all, on 1.37 nm², which makes 0.73 of the added species per nm².", "definition": "A binding energy is the energy that takes one electron out of that atom's core shell, with the other electrons relaxed and the nuclei held, as in the main line of an X-ray photoelectron spectrum (XPS). It counts from the clean face's vacuum level, with the substrate's own lines held where they are on the clean face, as spectra are aligned in practice. A measured spectrum counts from the sample's Fermi level, and so lies several eV lower, so it's the distances between the lines here, the substrate's included, that compare with one. A shift is this line less the other, so that a positive one is a higher binding energy. Its initial-state part is the change in the depth of the shell's Kohn–Sham level without a hole, and its final-state part is the rest, which is negative where the hole is better screened. Satellites, multiplets and vibrations are left out.", "method": "Plane-wave PAW DFT in VASP 6.6.1, in r²SCAN, HSE06 and PBEsol, all on that one structure, with a cutoff of 450 eV, real-space projectors, Gaussian smearing of 0.05 eV, the Γ point, and the Coulomb kernel cut off across the vacuum. The PAW files are Al_GW, O, H, Zr_sv, C and N_GW. Each energy is the difference of two self-consistent total energies, with and without the hole (ΔSCF). The hole is spherical and has no spin, and the rest of the core is frozen. The runs have no spin. The electron leaves the slab. Our own classical correction turns the thin slab, with a hole in every cell, into a thick solid with one hole. It treats the hole as a charge in a layered dielectric (after Komsa and Pasquarello, Phys. Rev. Lett. 110, 095505, 2013), whose permittivity is the slab's own answer to a field in r²SCAN. With a hole the bands' fillings are held, with few or no empty bands, so VASP's warnings of too few bands and of their order are expected. The energy is minimised until a step gains under 3 meV, or for at most 16 steps (twice, if those still gain over 30), in PBEsol from the ground state's orbitals, and then in each other functional from the last one's. That aims at the state which grows out of the ground state, though where the hole pulls an empty level down, electrons can drift into it. Charges are Bader's, from critic2, and count the hole's own. They're only a rough guide to a shift, since a hole makes its atom's basin swell, and the border between two atoms of one element moves easily. So a species' gain of Bader electrons overstates what the hole draws from the slab, most of all where its atom is bonded to the surface. A bond here is a distance within about 0.4 Å of the sum of two covalent radii.", "scale": "The calculation gives only differences, so each functional is made to match one measured line of each element, which no shift depends on: Zr 3d5/2 at 178.8 eV from the Fermi level in zirconium (as given by the X-Ray Data Booklet), with HSE06 made to match r²SCAN on ZrCl4 gas instead; N 1s at 405.52 eV in NH3 gas (as given by Jana and Herbert, 2023); C 1s at 290.84 eV in CH4 gas (as given by Wang and Chong, 2025); O 1s at 539.9 eV in H2O gas (as given by Ozaki et al., 2016); Al 2p3/2 at 72.7 eV from the Fermi level in aluminium (as given by Preobrajenski et al., 2021), with HSE06 made to match r²SCAN on AlCl3 gas instead. ", "known_errors": "Our lab check was on OH, water and small molecules on oxides, half of them on TiO₂. r²SCAN missed 14 measured shifts between two lines of one element in one sample by 0.30 eV on average, or 11% of their mean size (HSE06 by 0.31 eV and PBEsol by 0.29 eV), and by 1.1 at most, and had the right sign in 14 of the 14 of 0.2 eV or more. It missed 4 distances between lines of unlike elements by 0.34 eV on average, or 0.16% (HSE06 by 0.26 eV and PBEsol by 0.53 eV), and by 0.5 at most. That met our own marks. It had no case like this one, with such a species on this sort of substrate, so these values' errors may be larger. A transition metal's own line in a compound is less sure: r²SCAN missed 6 measured shifts of Ti, Cr, Fe and Co between gases by 0.45 eV on average, or 18% (HSE06 by 0.30 eV). The scale of Zr and Al is set in a metallic crystal, and carries over to other materials less well. On such scales r²SCAN's binding energies of gases were off from measurements by -0.1 to +0.1 eV for Sn, -1.2 to -0.3 eV for Ti, -1.1 to -0.3 eV for Cr, +0.3 to +0.4 eV for Fe and +0.2 to +0.9 eV for Co (at most 0.3%), and no other element was tested. A distance between such a line and another element's has that error too, and shifts between like compounds should be surer. On the molecules by which we chose the PAW files, r²SCAN's shifts differed on average from those of all-electron PySCF, whose whole core relaxes, by 0.05 eV for Zr (2%; 4 molecules; 0.05 eV in the final-state part alone), 0.04 eV for N (1%; 8 molecules; 0.02 eV in the final-state part alone), 0.05 eV for C (1%; 10 molecules; 0.03 eV in the final-state part alone), 0.03 eV for O (2%; 8 molecules; 0.05 eV in the final-state part alone) and 0.15 eV for Al (6%; 6 molecules; 0.09 eV in the final-state part alone). In tests on a few insulators and semiconductors, a line moved by 0.03 eV on average and 0.16 at most with the holes twice as far apart, at the same coverage (21 holes, in PBEsol); by 0.03 eV on average and 0.10 at most with a thicker slab (9 holes, in PBEsol); by 0.01 eV on average and 0.08 at most with a finer k-mesh (15 holes, in PBEsol); by 0.03 eV on average and 0.13 at most with a cutoff of 600 eV and exact projectors (9 holes, in r²SCAN). Between our thin slabs of one compound, the distance of the substrate's own lines from each other varies by up to about 0.4 eV (0.7 in SrTiO₃). No shift of a surface species from a free molecule was checked against measurements, and such a one also has the error of the face's vacuum level. The lines are for this coverage, and include the field of the species in the other cells. In three PBEsol tests outside metals, a quarter of the coverage moved a line by 0.14 to 0.37 eV, or 14 to 27% of the species' change to the vacuum level. A line also depends on its structure: bonds 0.02 Å shorter moved one molecule's Hf 4f by 0.22 eV.", "substrate": {"about": "Its own lines are of a hole on one atom near the clean slab's middle, which is only 4 Å under its outermost atoms, moved by their initial-state shifts to the mean of that element's atoms there.", "binding_energy_eV": {"Al 2p3/2": {"r²SCAN": 77.52, "HSE06": 77.42, "PBEsol": 77.28}, "O 1s": {"r²SCAN": 534.24, "HSE06": 534.16, "PBEsol": 534.34}}, "standard_deviation_of_those_atoms'_levels_in_r²SCAN_eV": {"Al": 0.13, "O": 0.04}, "electronic_permittivity_in_the_slab's_middle_in_r²SCAN": 3.1, "change_of_the_vacuum_level_from_the_clean_face's_in_r²SCAN_eV": 0.31}, "lines": [{"line": "Zr 3d5/2", "atom": "Zr1", "which_is": "Zr in C4H12N2Zr, bonded to 2 N, and to 3 O of the surface", "atoms_like_it_with_itself": 1, "bond_lengths_ang": {"N": [2.12, 2.13], "surface O": [1.94, 1.96, 2.34]}, "height_over_the_clean_face's_outermost_heavy_atom_ang": 1.2, "binding_energy_eV": {"r²SCAN": 184.9, "HSE06": 184.92, "PBEsol": 184.58}, "shifts": [{"from": "free Zr(NMe2)4's Zr bonded to 4 N", "eV": {"r²SCAN": -0.32, "HSE06": -0.3, "PBEsol": -0.35}, "initial-state_part_in_r²SCAN_eV": 0.12, "final-state_part_in_r²SCAN_eV": -0.44}], "in_r²SCAN": {"bader_charge_without_and_with_the_hole_e": [2.53, 2.52], "species'_gain_of_bader_electrons_with_the_hole": 0.49, "correction_for_the_hole's_images_already_included_eV": 2.43}}, {"line": "N 1s", "atom": "N2", "which_is": "N in C4H12N2Zr, bonded to 2 C and Zr", "atoms_like_it_with_itself": 2, "bond_lengths_ang": {"C": [1.44, 1.45], "Zr": [2.13]}, "hydrogen_bonds": ["accepted from O, 1.82 Å from the H"], "height_over_the_clean_face's_outermost_heavy_atom_ang": 2.5, "binding_energy_eV": {"r²SCAN": 401.58, "HSE06": 401.63, "PBEsol": 401.77}, "shifts": [{"from": "free Zr(NMe2)4's N bonded to 2 C and Zr", "eV": {"r²SCAN": -1.26, "HSE06": -1.24, "PBEsol": -1.24}, "initial-state_part_in_r²SCAN_eV": -0.67, "final-state_part_in_r²SCAN_eV": -0.59}], "in_r²SCAN": {"bader_charge_without_and_with_the_hole_e": [-1.31, -1.23], "species'_gain_of_bader_electrons_with_the_hole": 0.21, "correction_for_the_hole's_images_already_included_eV": 2.54}}, {"line": "C 1s", "atom": "C3", "which_is": "C in C4H12N2Zr, bonded to 3 H and N", "atoms_like_it_with_itself": 4, "bond_lengths_ang": {"H": [1.1, 1.1, 1.11], "N": [1.44]}, "height_over_the_clean_face's_outermost_heavy_atom_ang": 3.1, "binding_energy_eV": {"r²SCAN": 289.78, "HSE06": 289.8, "PBEsol": 289.74}, "shifts": [{"from": "free Zr(NMe2)4's C bonded to 3 H and N (the mean of 8 such atoms, at 290.89 eV in r²SCAN, which lie from 290.81 to 290.98)", "eV": {"r²SCAN": -1.12, "HSE06": -1.12, "PBEsol": -1.12}, "initial-state_part_in_r²SCAN_eV": -0.39, "final-state_part_in_r²SCAN_eV": -0.73}], "in_r²SCAN": {"bader_charge_without_and_with_the_hole_e": [0.36, -0.75], "species'_gain_of_bader_electrons_with_the_hole": 0.14, "range_of_the_like_atoms'_initial-state_shifts_from_this_one_eV": [-0.18, 0.11], "correction_for_the_hole's_images_already_included_eV": 2.59}}, {"line": "O 1s", "atom": "O4", "which_is": "surface O bonded to H and 2 Al, and to Zr of the species", "atoms_like_it_with_itself": 1, "bond_lengths_ang": {"H": [0.97], "Al": [1.87, 2.0], "species Zr": [2.34]}, "height_over_the_clean_face's_outermost_heavy_atom_ang": 0.0, "binding_energy_eV": {"r²SCAN": 536.19, "HSE06": 536.16, "PBEsol": 536.14}, "shifts": [{"from": "the substrate's own line", "eV": {"r²SCAN": 1.95, "HSE06": 2.0, "PBEsol": 1.8}, "initial-state_part_in_r²SCAN_eV": 1.45, "final-state_part_in_r²SCAN_eV": 0.5}], "in_r²SCAN": {"bader_charge_without_and_with_the_hole_e": [-1.49, -0.93], "correction_for_the_hole's_images_already_included_eV": 2.3}}, {"line": "O 1s", "atom": "O5", "which_is": "surface O bonded to 2 Al, and to Zr of the species", "atoms_like_it_with_itself": 2, "bond_lengths_ang": {"Al": [1.79, 1.94], "species Zr": [1.94]}, "height_over_the_clean_face's_outermost_heavy_atom_ang": 0.0, "binding_energy_eV": {"r²SCAN": 534.0, "HSE06": 533.94, "PBEsol": 534.12}, "shifts": [{"from": "the substrate's own line", "eV": {"r²SCAN": -0.24, "HSE06": -0.21, "PBEsol": -0.23}, "initial-state_part_in_r²SCAN_eV": -0.01, "final-state_part_in_r²SCAN_eV": -0.23}], "in_r²SCAN": {"bader_charge_without_and_with_the_hole_e": [-1.45, -0.86], "range_of_the_like_atoms'_initial-state_shifts_from_this_one_eV": [0.0, 0.19], "correction_for_the_hole's_images_already_included_eV": 2.31}}], "agreement_of_the_functionals": {"shifts_whose_sign_they_agree_on": 5, "shifts_whose_sign_they_disagree_on": 0, "their_mean_span": "0.06 eV, or 6% of the shifts' mean size"}, "clean_face's_top_atoms'_binding_energies_in_r²SCAN_eV": ["O bonded to H and 2 Al, 0.0 Å deep: 535.89", "O bonded to 4 Al, 2.2 Å deep: 534.48"], "structure": {"about": "In Å, with z along the outward normal. The atoms with lines are numbered, and the rest of the species and the slab's nearest atoms follow.", "cell_ang": [[12.576, 0.0, 0.0], [-6.288, 10.891, 0.0], [0.0, 0.0, 22.0]], "atoms": ["Zr1 0.00 0.00 0.00", "N2 0.29 -1.66 1.31", "C3 -0.73 -2.50 1.90", "O4 -0.35 2.00 -1.18", "O5 1.54 -0.21 -1.16", "C -1.43 1.08 2.46", "N -0.38 1.42 1.53", "C 0.33 2.61 1.92", "H -2.20 1.87 2.54", "H -1.95 0.16 2.16", "H -1.05 0.90 3.48", "H 1.19 2.77 1.26", "H 0.73 2.53 2.95", "H -0.30 3.52 1.90", "C 1.54 -1.74 2.03", "H 2.31 -1.14 1.54", "H 1.45 -1.39 3.07", "H 1.93 -2.77 2.06", "H -1.68 -2.37 1.38", "H -0.46 -3.57 1.86", "H -0.90 -2.26 2.96", "H -0.41 2.54 -0.38", "Al 2.63 0.88 -2.08", "H 0.63 -2.47 -0.28", "Al -1.90 2.44 -2.12", "Al 1.73 -1.72 -2.37", "O -1.44 -0.73 -1.12", "Al 0.85 2.96 -2.45", "H 0.99 4.16 -0.37", "H -1.71 -3.66 -0.38", "O 3.10 -2.27 -1.18", "O 2.89 -0.56 -3.34", "O 0.58 4.42 -1.20", "O 2.20 2.41 -1.19", "O -0.75 3.39 -3.34", "O 0.53 -2.67 -1.24", "O -1.59 0.99 -3.32", "H 3.82 -1.63 -1.12", "O 1.23 1.36 -3.33", "O 4.17 0.42 -1.25", "O -2.28 3.95 -1.18", "H -2.82 1.21 -0.29", "O -3.03 1.34 -1.22", "O 0.13 -1.27 -3.33", "O -2.13 -3.37 -1.20"]}, "run_times": ["the ground state of a slab in VASP, in PBEsol and then r²SCAN and then HSE06, with its answer to a field (171 atoms): 1,685 s on 16 vCPUs (AMD EPYC).", "a core hole of a slab in VASP, in PBEsol and then r²SCAN and then HSE06, 5 runs (171 atoms): 842 to 1,391 s each on 16 vCPUs (AMD EPYC, Intel Xeon)."]}